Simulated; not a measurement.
{"formula": "Pr3Ga3Ge2O10S3", "space_group": "P-62c", "property": "an insulator's optical gap, which is its quasiparticle gap less the exciton's binding", "method": {"name": "G₀W₀ with the Bethe–Salpeter equation, starting from the crystal as relaxed in r²SCAN", "program": "dft", "as_run": ["Optical gap by G₀W₀ and the Bethe–Salpeter equation, in the DFT code, from r²SCAN's states on its structure from r²SCAN. Spin–orbit coupling, phonons and the ions' screening are left out."], "by_quantity": ["optical gap: G₀W₀ and the Bethe–Salpeter equation, for the lowest exciton, which may be dark or indirect"], "in_general": "The lowest singlet exciton's binding energy is taken off G₀W₀'s gap from r²SCAN, which copper can make 1 eV too low. Spin–orbit coupling, phonons and the ions' screening are left out. The result missed 45 measured optical gaps above 3 eV by 0.4 eV on average, against HSE06's 0.8. It was 0.3 eV too high in d⁰ and f⁰ oxides under 5 eV, probably partly because our basis is incomplete, and averaged 0.3 too low above 5 eV. The DFT code calculates the quasiparticle levels and solves the equation. Our own scripts extrapolate both in k-points and basis, subtract the binding from the gap, and use the Wannier–Mott formula for an exciton that is too wide.", "caveats": ["No parameter was fitted to measurement, but r²SCAN is G₀W₀'s usual start here because it came nearest to measured gaps in tests, which may have included this crystal.", "The starting structure is from Yan et al., Dalton Transactions, 2025, doi:10.1039/d5dt01100k, with one misprinted coordinate corrected.", "Our PAW files hold the 4f electrons of Pr in the core, as those of a trivalent ion, so its 4f moments and levels are left out unless a method treats that shell by name."]}, "notes": ["Optical gap by G₀W₀ and the Bethe–Salpeter equation, in the DFT code, from r²SCAN's states on its structure from r²SCAN. Spin–orbit coupling, phonons and the ions' screening are left out.", "The 4f electrons of Pr are held in the core, so this is the gap between the other bands, and any 4f level inside it is missed. There is no harder PAW file with that core, so every run has the usual one for Pr."], "structure": {"cell": {"a": 10.102, "c": 7.416}, "sites": [["Pr", "6h", 0.0299, 0.3851, 0.25], ["Ga", "6g", 0.8103, 0, 0], ["Ge", "4f", "1/3", "2/3", 0.008], ["O", "2c", "1/3", "2/3", 0.25], ["O", "6g", 0.177, 0, 0], ["O", "12i", 0.1599, 0.5043, 0.536], ["S", "6h", 0.0183, 0.6925, 0.25]], "relaxed_in": "r²SCAN", "starting_structure": "a measured one, from a paper's table"}, "values": {"optical_gap_by_G₀W₀_and_the_Bethe–Salpeter_equation_in_eV": 4.98, "energy_of_the_lowest_direct_exciton_by_G₀W₀_and_the_Bethe–Salpeter_equation_in_eV": null, "excess_of_the_least_direct_gap_over_the_band_gap_by_G₀W₀_before_the_exciton_in_eV": null, "binding_energy_of_the_exciton_that_the_optical_gap_counts_in_eV": 0.3, "band_gap_by_G₀W₀_before_the_exciton_in_eV": 5.28, "is_found_to_have_a_dark_or_weak_lowest_exciton_with_no_bright_line_within_0.4_eV_(counted_as_no_if_its_brightness_isn't_calculated)": false}, "notes_on_the_results": {"notes": ["Band gap by G₀W₀: 5.28 eV. Whether it is direct is left open, since the calculated cell is nearly 2 copies of a smaller one, whose bands it folds together.", "On r²SCAN's bands, all moved by one shift, the equation binds the lowest singlet exciton by 0.31 eV below the least direct gap, with an electronic permittivity of 3.84 in the random-phase approximation, after numerical corrections to the 0.32 and 0.29 eV that meshes of 96 and 288 k-points give. On G₀W₀'s own levels, by a run on a coarse mesh, that becomes 0.30 eV.", "Whether the lowest singlet is bright is left open, since a folded gap's would be dark.", "Optical gap: 4.98 eV, with a numerical error of about 0.06 eV."], "on_the_method": {"uncertainty_of_the_calculation": {"optical gap": "0.06 eV"}}}, "run_times": {"this_calculation": ["G₀W₀@r²SCAN quasiparticle energies with their ground state, 4 runs (42 atoms): from 86 s (2 k-points, 1,803 bands, 105 eV screening cutoff) to 3.8 min (12 k-points, 1,666 bands, 100 eV screening cutoff) on 16 vCPUs, summing to 11 min.", "G₀W₀@r²SCAN quasiparticle energies with their ground state (42 atoms, 2 k-points, 1,666 bands, 100 eV screening cutoff): 88 s on 4 vCPUs (AMD EPYC).", "G₀W₀@r²SCAN quasiparticle energies with their ground state (42 atoms, 2 k-points, 6,441 bands, 260 eV screening cutoff): 6.7 min on 60 vCPUs (AMD EPYC).", "r²SCAN single point with band energies, 3 runs (42 atoms): from 14 s (3×3×3 k-mesh, bands at 4 k-points) to 64 s (80 k-points, bands at 53 k-points) on 16 vCPUs, summing to 1.7 min.", "r²SCAN DFPT permittivity and Born charges with their ground state (42 atoms, 36 k-points, 6×6×6 k-mesh for the field's response in a reduced basis): 8.3 min on 16 vCPUs (AMD EPYC).", "BSE@r²SCAN singlet and triplet excitons with their ground state and RPA screening, 5 runs (42 atoms, 29 valence and 7 conduction bands, 526 empty bands in the screening, 50 eV screening cutoff): from 3.0 min (12 k-points) to 24 min (96 k-points) on 16 vCPUs, summing to 43 min.", "BSE@r²SCAN singlet and triplet excitons with their ground state and RPA screening (42 atoms, 288 k-points, 29 valence and 7 conduction bands, 526 empty bands in the screening, 50 eV screening cutoff): 3.6 h on 60 vCPUs (AMD EPYC).", "BSE@r²SCAN singlet and triplet excitons with their ground state and RPA screening (42 atoms, 12 k-points, 78 valence and 43 conduction bands, 1,717 empty bands in the screening, 110 eV screening cutoff): 9.9 min on 32 vCPUs (AMD EPYC).", "BSE@G₀W₀@r²SCAN singlet exciton with its quasiparticle energies and ground state (42 atoms, 12 k-points, 29 valence and 7 conduction bands, 1,488 empty bands in the screening, 100 eV screening cutoff): 51 min on 16 vCPUs (Intel Xeon).", "Together these used 260 vCPU-hours."]}}